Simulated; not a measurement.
{"title": "Selective deposition: a molecule's loss from a full layer of Et₂S [diethyl sulfide] on bare Ru(0001), by heat", "notation": "A star marks what is bound to the surface. Where an atom or a bond is called the face's, it may be the layer's.", "scope": "Only a few sorts of loss were searched, and “the by-product” is whatever leaves the layer. The molecule's going back as it came isn't among them. What a scission leaves on the metal wasn't followed further. No other isomer of what leaves was searched.", "series": [{"series": "Selective deposition: a molecule's loss from a layer of Et₂S [diethyl sulfide] on each surface, by heat", "what_changes": "the surface"}, {"series": "Selective deposition: a molecule's loss from a layer of each inhibitor on bare Ru(0001), by heat", "what_changes": "the inhibitor"}], "method": {"slab": "The slab was cut from the bulk crystal, with 4 atomic layers. The lowest 2 are held at the bulk's places. Its pattern was then repeated in a wider cell. It carries a layer of C₂H₅S and C₂H₅ from Et₂S, held by S–Ru bonds (Et₂S → C₂H₅S* + C₂H₅*), with 4 in the cell, or 2.5 per nm². Learned potentials proposed that packing, and it's full by our own criterion. For each sort of loss up to three molecules were tried, from the half that the potential finds better held (or the nearest pairs, for a disulfide), and the easiest is given. A weaker one may go sooner, and the last ones later. For this record DFT relaxed all but the 50 held atoms of the slab's 160 (Ru₁₀₀C₁₆H₄₀S₄), in a periodic cell of 13.49 by 13.49 Å at 120° (1.57 nm²) that is 27.5 Å high.", "dft": "Plane-wave PAW DFT, with a cutoff of 510 eV (around which the plane waves fade out), a 2×2 mesh of k-points shifted from Γ by 0.5 and 0.5 of a step, Gaussian smearing of 0.2 eV and a dipole correction. Each gas is one molecule in a box, at the same cutoff. Structures were converged on r²SCAN+rVV10's own forces, to 0.03 eV/Å unless a doubt says otherwise, by our optimiser, in which a learned potential only chooses the next point. Each energy is then a single point with a search for lower electronic states, magnetic ones included. The values in optB88-vdW, rev-vdW-DF2 and RPBE are such single points on r²SCAN+rVV10's structures, and not those methods' own minima or saddles. RPBE has no dispersion term, so can put a state that dispersion binds, as it does a large adsorbed molecule, far too high.", "search_for_reactions": "The sorts of reaction were chosen by rule, from the molecule's groups and the face's sites. Each was searched with the potential PET-MAD (PET-MAD-S 1.6, learned from r²SCAN without spin), with D3(BJ) added, from many conformers at a few sites of each kind, by climbing from half-made bonds and by driving them. DFT followed the likeliest paths of the likeliest sorts, going by their tops and by how firmly their products are held. A product is its own path's, and a lower one may lie at another site. A saddle has a negative curvature in DFT, and was followed down on both sides. No barrier was searched for between the layer and a path's own start. A lower path, or another reaction altogether, may exist.", "warnings": "The optimiser's points go through the program's interface for dynamics, which can warn of a trajectory's energy whenever the search jumps to an unrelated structure. A real change of electronic state at a given structure shows against its single point, and is then listed as a doubt.", "states": "All of these are r²SCAN+rVV10's, unless a key names another method. An atom's number is its place in the cell, and a bonded neighbour is any atom within about 1.3 times the sum of the covalent radii, which at a saddle can be a mere contact. Energies count from the surface before the step, with any arriving gas far away. An imaginary wavenumber is from DFT's curvature along a direction that the optimiser's model gave, so its size is a lower limit. The dipole is the whole cell's, and is positive where its positive end is on top. Lists of vibrations hold the other atoms still, and so can give a smaller imaginary one. Positions are those of the molecule and the atoms that hold it, with the vacuum along +z."}, "known_errors": ["This method's transition states missed our check against measurements: r²SCAN+rVV10 put 18 of 19, mostly of small molecules on silicon and metals, lower against the gas than experiments do, and was off by 0.38 eV on average (76% of their mean size, or 3.7 decades in a rate at 250 °C), and rev-vdW-DF2 by 0.30 eV (59%). A second check judged r²SCAN+rVV10's mean errors by pass marks that we fixed beforehand. Its measurements are mostly of small molecules, and its desorptions mostly of weakly bound ones, near 200 K. The 55 free-energy barriers to desorption from metals were 22% off, mostly too high, which passes, but is no better than guessing one value for all (rev-vdW-DF2 was 30% off, mostly too low, and misses). Without Au and Ag r²SCAN+rVV10's error is 32%, which would miss. The 31 on bare oxides and graphite were 18% off, which passes (rev-vdW-DF2 was 29% off, and misses). The 20 prefactors of desorption were 1.5 decades off, mostly too high, which only just passes, but is no better than guessing one value for all. The 16 free-energy barriers to a first reaction on metals were 26% off, mostly too low, which misses (rev-vdW-DF2 was 26% off, mostly too low, and misses). The 14 free-energy barriers to a layer's decomposition on metals were 51% off, mostly too high, which misses, and is no better than guessing one value for all (rev-vdW-DF2 was 50% off, and misses). The worst was four times too high, in a perfect layer that left its fragments no free site, and 3 more layers gave no value. The 10 chances that a precursor reacts at a collision were 4.2 decades off, too high in 8, which misses, and is no better than guessing one value for all (rev-vdW-DF2 was 4.0 decades off, too high in 8, and misses). About half of those references are our estimates from the dose that saturates a face, whereas the calculation is for its best site. The 12 chances that H₂ or CH₄ reacts at a collision with a metal were 1.6 decades off, too high in 12, which passes (rev-vdW-DF2 was 1.0 decades off, too high in 10, and passes). The 43 full layers' densities were 27% off, which misses. On metals the outcome was right for 42 of 43 molecules that react on heating, and 18 of 27 that leave whole, which misses. Another 5 of its slowest cases hadn't ended. No rate was checked for a precursor of Mo, Ru or Hf, on a native oxide, or for any precursor on a layer.", "Outside the rates, energies are electronic ones, extrapolated to no smearing, with no zero-point, thermal or entropy terms and no spin–orbit coupling. They hold for this slab and coverage, and the slab's size wasn't varied for this case.", "The layer is one small, perfect patch, and its neighbours' rearranging adds noise to every energy. A molecule beside a gap, a step or an earlier loss may go much sooner. One that has made further bonds to the face or to its neighbours, which this layer leaves out, may go much later.", "These are calculated steps on ideal slabs, and no forecast of whether or where a film grows, even where the methods agree. A rule that we built on such steps called 22 of 50 published cases of selective deposition rightly (44%), where always saying “no selectivity” gets 25."], "doubts": ["Some of these results are doubtful; see the notes after them."], "reactions": [{"sort": "S–C scission", "equation": "C₂H₅S* → C₂H₅* + S*", "reacting_bonds": {"where_the_path's_search_began": "with the C brought to a Ru atom bonded to nine Ru and one S, for the second molecule that was tried", "bonds_to_break": ["S148–C147"], "pairs_that_the_search_drew_together": ["C147–Ru100"]}, "outcome": "One saddle was found on the path.", "values": [{"quantity": "energy of the highest saddle, from the surface before it", "eV": {"r²SCAN+rVV10": 0.63, "optB88-vdW": 0.51, "rev-vdW-DF2": 0.53, "RPBE": 0.73}, "agreement": "The slab's 3 methods with dispersion agree on the sign, and span 0.12 eV, or 19% of r²SCAN+rVV10's value. RPBE, without dispersion, has the same sign as r²SCAN+rVV10."}, {"quantity": "reaction energy with all the products on the surface, from the surface before it", "eV": {"r²SCAN+rVV10": -0.4, "optB88-vdW": -0.33, "rev-vdW-DF2": -0.35, "RPBE": 0.27}, "agreement": "The slab's 3 methods with dispersion agree on the sign, and span 0.07 eV, or 18% of r²SCAN+rVV10's value. RPBE, without dispersion, has the opposite sign to r²SCAN+rVV10."}], "states": [{"state": "the path's start", "is": "a minimum", "energy_eV": 0.3, "lengths_Å": {"S148–C147": 1.88, "C147–Ru100": 3.02}}, {"state": "the saddle", "is": "a saddle", "energy_eV": 0.63, "lengths_Å": {"S148–C147": 2.19, "C147–Ru100": 2.5}, "imaginary_wavenumber_per_cm": 311, "bonded_neighbours_Å": {"Ru100": "S148 2.37, C147 2.50, 9 Ru at 2.65 to 2.78", "C147": "H153 1.09, H152 1.10, C146 1.50, S148 2.19, Ru100 2.50", "S148": "C147 2.19, Ru91 2.29, Ru95 2.29, Ru100 2.37"}, "bader_charges_e": {"Ru100": 0.12, "C147": -0.14, "S148": -0.43}, "work_function_eV": 3.1, "dipole_e_Å": 1.77}, {"state": "the path's end", "is": "a minimum", "energy_eV": -0.4, "lengths_Å": {"S148–C147": 2.99, "C147–Ru100": 2.17}, "bonded_neighbours_Å": {"Ru100": "C147 2.17, S148 2.34, 9 Ru at 2.60 to 2.84", "C147": "H153 1.09, H152 1.15, C146 1.52, Ru100 2.17, Ru80 2.36", "S148": "Ru95 2.26, Ru91 2.32, Ru100 2.34"}, "bader_charges_e": {"Ru100": 0.23, "C147": -0.23, "S148": -0.55}, "work_function_eV": 3.25, "dipole_e_Å": 1.65, "other_bonds_since_the_reactants": "Ru80–C147 and Ru80–H152 formed, and Ru80–S133 parted"}], "vibrations_at_its_top": {"method": "r²SCAN+rVV10, harmonic, with imaginary wavenumbers written as negative", "moving_atoms": "CH4RuS", "zero_point_energy_less_the_reactants_eV": -0.07, "wavenumbers_per_cm": [3131, 2857, 2526, 2388, 1402, 1259, 1169, 1084, 1019, 966, 928, 767, 653, 364, 316, 263, 244, 186, 180, 161, -256]}, "positions_Å": {"the saddle": "Ru91 -5.42 7.78 12.34; Ru95 -2.70 7.79 12.32; Ru100 -4.08 10.13 12.45; C146 -5.76 10.17 15.56; C147 -4.42 10.39 14.92; S148 -4.06 8.40 14.06; H152 -4.37 11.36 14.40; H153 -3.57 10.30 15.59", "the path's end": "Ru80 -5.38 12.43 12.30; Ru91 -5.41 7.78 12.33; Ru95 -2.70 7.80 12.30; Ru100 -4.11 10.18 12.56; C146 -6.06 10.60 15.03; C147 -4.90 11.23 14.28; S148 -3.99 8.39 14.06; H152 -5.14 12.36 14.19; H153 -4.03 11.30 14.94"}}, {"sort": "loss of an alkene", "equation": "C₂H₅S* → C₂H₄ + SH*", "reacting_bonds": {"where_the_path's_search_began": "with a hydrogen going to an S atom bonded to one C and three Ru, for the second molecule that was tried", "bonds_to_form": ["H150–S148"], "bonds_to_break": ["S148–C147", "C146–H150"]}, "outcome": "Two saddles were found on the path.", "reference": "Its energies count from another form of the surface, 0.07 eV below the prepared one in r²SCAN+rVV10.", "values": [{"quantity": "energy of the highest saddle, from the surface before it", "eV": {"r²SCAN+rVV10": 1.57, "optB88-vdW": 1.39, "rev-vdW-DF2": 1.41, "RPBE": 1.3}, "agreement": "The slab's 3 methods with dispersion agree on the sign, and span 0.18 eV, or 11% of r²SCAN+rVV10's value. RPBE, without dispersion, has the same sign as r²SCAN+rVV10."}, {"quantity": "reaction energy with all the products on the surface, from the surface before it", "eV": {"r²SCAN+rVV10": 1.29, "optB88-vdW": 1.15, "rev-vdW-DF2": 1.21, "RPBE": 1.09}, "agreement": "The slab's 3 methods with dispersion agree on the sign, and span 0.14 eV, or 11% of r²SCAN+rVV10's value. RPBE, without dispersion, has the same sign as r²SCAN+rVV10."}, {"quantity": "reaction energy with the by-product in the gas, from the surface before it", "eV": {"r²SCAN+rVV10": 1.59, "optB88-vdW": 1.49, "rev-vdW-DF2": 1.45, "RPBE": 0.78}, "agreement": "The slab's 3 methods with dispersion agree on the sign, and span 0.14 eV, or 9% of r²SCAN+rVV10's value. RPBE, without dispersion, has the same sign as r²SCAN+rVV10."}, {"quantity": "desorption energy of the by-product, which includes the surface's relaxation afterwards, with no barrier searched for", "eV": {"r²SCAN+rVV10": 0.3, "optB88-vdW": 0.34, "rev-vdW-DF2": 0.24, "RPBE": -0.31}, "agreement": "The slab's 3 methods with dispersion agree on the sign, and span 0.10 eV, or 33% of r²SCAN+rVV10's value. RPBE, without dispersion, has the opposite sign to r²SCAN+rVV10."}], "notes": ["The search met a form of the surface 0.07 eV below the one that it began from, and energies count from the lower. A state that doesn't share that form may be too high by about as much.", "Where two minima follow each other on the path, the saddle between them wasn't located. They can differ in conformation or in bonding."], "states": [{"state": "saddle 2", "is": "a saddle", "energy_eV": 1.57, "lengths_Å": {"H150–S148": 1.61, "S148–C147": 3.84, "C146–H150": 1.39}, "angles_deg": {"C147–S148–H150": 11, "C146–H150–S148": 164}, "imaginary_wavenumber_per_cm": 1708, "bonded_neighbours_Å": {"C146": "H151 1.09, H149 1.09, H150 1.39, C147 1.37", "C147": "H153 1.08, H152 1.08, C146 1.37", "S148": "H150 1.61, Ru91 2.32, Ru100 2.35, Ru95 2.37", "H150": "C146 1.39, S148 1.61"}, "bader_charges_e": {"C146": -0.09, "C147": -0.07, "S148": -0.57, "H150": 0.16}, "work_function_eV": 3.14, "dipole_e_Å": 1.74}, {"state": "the path's end", "is": "a minimum", "energy_eV": 1.29, "lengths_Å": {"H150–S148": 1.38, "S148–C147": 4.09, "C146–H150": 2.62}, "bonded_neighbours_Å": {"C146": "H149 1.08, H151 1.08, C147 1.33", "C147": "H152 1.08, H153 1.08, C146 1.33", "S148": "H150 1.38, Ru91 2.31, Ru100 2.31, Ru95 2.34", "H150": "S148 1.38"}, "bader_charges_e": {"C146": -0.04, "C147": -0.05, "S148": -0.44, "H150": 0.01}, "work_function_eV": 3.11, "dipole_e_Å": 1.76}, {"state": "the surface after the step", "is": "a minimum", "lengths_Å": {"H150–S148": 1.38}, "bonded_neighbours_Å": {"S148": "H150 1.38, Ru91 2.31, Ru100 2.31, Ru95 2.35", "H150": "S148 1.38"}, "bader_charges_e": {"S148": -0.43, "H150": -0.02}, "work_function_eV": 3.09, "dipole_e_Å": 1.78}]}], "rates": {"about": "Rates are by transition-state theory, from each named method's energies on r²SCAN+rVV10's structures, with a value for each temperature. The spread is the range of the methods' logarithms. rev-vdW-DF2 and optB88-vdW are close kin, so their agreement shows little. Gases are ideal, with their translation, rigid rotation, symmetry number and spin. Calculated vibrations are r²SCAN+rVV10's harmonic ones, of the whole molecule and of the surface's light atoms that it engages. A small imaginary one counts as real, and any under 50 cm⁻¹ is raised to that. Estimated vibrations come from a rule of ours, which turns a gas's rigid motions into soft vibrations and is fitted to calculated ones, so their prefactors are only typical ones. On 919 calculated states, most of them outside that fit, it misses the free energy's thermal part by 12% on average (about 13-fold in a rate at 280 °C), and by far more with bulky ligands, so it's shifted to match a like calculated state where there is one. Every site is taken to cover 0.2 nm², to match the calculated one, to ignore its neighbours and to trap each molecule that strikes it while it's empty. Desorption follows from that by detailed balance. “At once” marks a constant over kT/h, about 10¹³ s⁻¹, where this theory fails and no spread is given. A reaction's rate is how fast an unreacted site is converted for good, if that were its only reaction. A product can fall back until its by-product leaves, or until a further step uses it up, which is assumed to take a second. Only the time that a site spends unreacted is counted, so a rate can exceed that step's. A layer's group that leaves as a molecule counts as lost only once it's in the gas. Tunnelling, other conformers and a weakly bound molecule's free gliding are left out, so the spread isn't the whole error. These are single steps on an ideal face, and not rates of growth.", "celsius": [150, 250, 350, 450], "reactions": [{"equation": "C₂H₅S* → C₂H₅* + S*", "note": "By r²SCAN+rVV10 at 150 °C its product mostly falls back, so its rate rests on the assumed further step, and would be higher if that is quicker, as when its parts move apart on the metal or one of them desorbs.", "vibrations": "calculated and estimated", "over_its_transition_state": {"log10_prefactor_per_second_at_250_C": 13.3, "arrhenius_activation_energy_eV_at_250_C": {"r²SCAN+rVV10": 0.59, "rev-vdW-DF2": 0.5, "optB88-vdW": 0.48}, "log10_rate_constant_per_second": {"r²SCAN+rVV10": [6.2, 7.5, 8.5, 9.1], "rev-vdW-DF2": [7.3, 8.4, 9.2, 9.8], "optB88-vdW": [7.6, 8.7, 9.4, 9.9], "spread": [1.4, 1.2, 0.9, 0.8]}}, "log10_reverse_rate_constant_per_second": {"r²SCAN+rVV10": [0.8, 3.2, 4.9, 6.1], "rev-vdW-DF2": [2.4, 4.5, 6.0, 7.0], "optB88-vdW": [2.9, 4.9, 6.3, 7.3], "spread": [2.1, 1.7, 1.4, 1.2]}, "log10_rate_of_first_reaching_its_product_per_site_per_second": {"r²SCAN+rVV10": [6.2, 7.5, 8.5, 9.1], "rev-vdW-DF2": [7.3, 8.4, 9.2, 9.8], "optB88-vdW": [7.6, 8.7, 9.4, 9.9], "spread": [1.4, 1.2, 0.9, 0.8]}, "log10_rate_per_site_per_second_if_it_were_the_only_reaction": {"r²SCAN+rVV10": [5.4, 4.3, 3.6, 3.1], "rev-vdW-DF2": [4.9, 3.9, 3.2, 2.8], "optB88-vdW": [4.7, 3.7, 3.1, 2.6], "spread": [0.7, 0.6, 0.5, 0.5]}}, {"equation": "C₂H₅S* → C₂H₄ + SH*", "vibrations": "estimated", "over_its_transition_state": {"log10_prefactor_per_second_at_250_C": 13.3, "log10_rate_constant_per_second": {"r²SCAN+rVV10": [-4.4, -1.0, 1.3, 3.0], "rev-vdW-DF2": [-2.5, 0.5, 2.6, 4.1], "optB88-vdW": [-2.2, 0.7, 2.7, 4.2], "spread": [2.2, 1.7, 1.4, 1.2]}}, "log10_rate_per_site_per_second_if_it_were_the_only_reaction": {"r²SCAN+rVV10": [-4.4, -1.0, 1.3, 3.0], "rev-vdW-DF2": [-2.5, 0.5, 2.6, 4.1], "optB88-vdW": [-2.2, 0.7, 2.7, 4.2], "spread": [2.2, 1.7, 1.4, 1.2]}}]}, "notes_on_the_results": {"doubts": ["The layer is crowded, in that its weakest molecule gains 0.5 eV less than a lone one in r²SCAN+rVV10. Any one molecule's loss can relieve that, so a fast loss may only thin the layer.", "In C₂H₅S* → C₂H₅* + S* nothing was followed to the gas. Its products lie where the path ended, which may be far above their lowest places. So the molecule may decompose nearly as fast as it crosses that top."]}, "run_times": ["r²SCAN+rVV10 relaxation, with the learned potential PET-MAD choosing the steps, 4 runs (154 to 160 atoms): 236 to 860 s each on 16 vCPUs (AMD EPYC, Intel Xeon).", "r²SCAN+rVV10 single point, with a search for lower electronic states, 10 runs (154 to 160 atoms): 1,549 to 6,270 s each on 16 vCPUs (AMD EPYC, Intel Xeon).", "search for the step's paths with the learned potential PET-MAD and D3(BJ), 2 runs (160 atoms): 3,312 to 4,423 s each on 32 vCPUs (AMD EPYC).", "r²SCAN+rVV10 search for saddles and their ends in the DFT code, with the learned potential PET-MAD choosing the steps, 2 runs (160 atoms): 5,343 to 26,414 s each on 16 vCPUs (Intel Xeon).", "rev-vdW-DF2 single point, with a search for lower electronic states, 2 runs (160 atoms): 547 to 1,520 s each on 16 vCPUs (AMD EPYC, Intel Xeon).", "optB88-vdW single point, with a search for lower electronic states, 2 runs (160 atoms): 879 to 1,583 s each on 16 vCPUs (Intel Xeon).", "RPBE single point, with a search for lower electronic states, 2 runs (160 atoms): 1,191 to 1,928 s each on 16 vCPUs (Intel Xeon).", "rev-vdW-DF2 single points on 2 structures in the DFT code, with a search for lower electronic states (160 atoms): 1,583 s on 16 vCPUs (Intel Xeon).", "optB88-vdW single points on 2 structures in the DFT code, with a search for lower electronic states (160 atoms): 1,924 s on 16 vCPUs (AMD EPYC).", "RPBE single points on 2 structures in the DFT code, with a search for lower electronic states (160 atoms): 1,833 s on 16 vCPUs (AMD EPYC).", "r²SCAN+rVV10 search for saddles and their ends in the DFT code, with the learned potential PET-MAD choosing the steps (160 atoms): 53,950 s on 32 vCPUs (Intel Xeon).", "r²SCAN+rVV10 single point, with a search for lower electronic states, 6 runs (160 atoms): 574 to 1,266 s each on 32 vCPUs (AMD EPYC, Intel Xeon).", "r²SCAN+rVV10 relaxation of a molecule in the DFT code, with the learned potential PET-MAD choosing the steps (6 atoms): 30 s on 8 vCPUs (Intel Xeon).", "r²SCAN+rVV10 single point of a molecule in the DFT code, with a search for lower electronic states (6 atoms): 35 s on 8 vCPUs (Intel Xeon).", "rev-vdW-DF2 single point of a molecule in the DFT code, with a search for lower electronic states (6 atoms): 20 s on 8 vCPUs (Intel Xeon).", "optB88-vdW single point of a molecule in the DFT code, with a search for lower electronic states (6 atoms): 20 s on 8 vCPUs (Intel Xeon).", "RPBE single point of a molecule in the DFT code, with a search for lower electronic states (6 atoms): 10 s on 8 vCPUs (Intel Xeon).", "rev-vdW-DF2 single points on 4 structures in the DFT code, with a search for lower electronic states (160 atoms): 1,812 s on 32 vCPUs (Intel Xeon).", "optB88-vdW single points on 4 structures in the DFT code, with a search for lower electronic states (160 atoms): 1,743 s on 32 vCPUs (AMD EPYC).", "RPBE single points on 4 structures in the DFT code, with a search for lower electronic states (160 atoms): 2,610 s on 32 vCPUs (AMD EPYC).", "r²SCAN+rVV10 force constants by finite differences in the DFT code, 4 runs (160 atoms): 643 to 2,549 s each on 16 vCPUs (AMD EPYC, Intel Xeon)."]}